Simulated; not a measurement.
{"formula": "Rb2Na3InBr6", "space_group": "C2/m", "property": "refractive index and optical absorption", "method": {"name": "r²SCAN+rVV10 by independent particles, moved to HSE06's gap, without excitons, local fields, phonons or spin–orbit coupling", "program": "dft", "known_error": "In our tests on 54 crystals with direct gaps over 1.2 eV, it missed the refractive index measured below the gap by 3% on average, while Abbe numbers were about a quarter too high, and absorption near the edge was often only half the measured."}, "notes": ["The onsets share the error of HSE06's gap. In our tests on 31 oxides and halides of Zn, Cd, Ga, In, Ge, Sn or Sb, HSE06's gap was nearly always narrower than the measured one, by 0.55 eV on average.", "Coordinates of k are in the reciprocal axes of the conventional cell.", "The remaining notes are on the crystal's structure and ground state.", "The gap of a halide in r²SCAN+rVV10 is typically 25 to 35% too narrow, by our tests."], "values": {"refractive_index_at_long_wavelengths": 1.8, "electronic_permittivity": 3.23, "refractive_index_at_589_nm": 1.85, "refractive_index_at_589_nm_by_polarisation": {"along b": 1.84, "at 50° from c": 1.84, "at 34° from a": 1.87}, "birefringence_at_long_wavelengths": 0.03, "birefringence_at_589_nm": 0.033, "abbe_number": 19, "onset_of_direct_absorption_at_1_per_μm_eV": 3.91, "onset_above_band_gap_eV": 0.24, "onset_of_direct_absorption_at_10_per_μm_eV": 4.07, "direct_absorption_at_589_nm_per_μm": 0, "efficiency_of_an_ideal_solar_cell_0.5_μm_thick_by_direct_absorption_percent": 0.1}, "structure": {"cell": {"a": 19.712, "b": 4.398, "c": 9.088, "beta": 106.18}, "sites": [["Rb", "4i", 0.3355, 0, 0.1735], ["Na", "2a", 0, 0, 0], ["Na", "4i", 0.3331, 0, 0.6687], ["In", "2c", 0, 0, 0.5], ["Br", "4i", 0.1583, 0, 0.1019], ["Br", "4i", 0.1729, 0, 0.5558], ["Br", "4i", 0.4899, 0, 0.7651]], "relaxed_in": "r²SCAN+rVV10", "starting_structure": "a calculated one from the Alexandria database"}, "ground_state": {"method": "r²SCAN+rVV10", "program": "dft", "energy_above_hull_meV_per_atom": 39, "magnetic_order": "none"}, "notes_on_the_results": {"notes": ["Every transition is moved up by 0.52 eV, which makes the least direct gap 3.90 eV, as in HSE06. The band gap in HSE06 is 3.67 eV, and without phonons nothing is absorbed between the two.", "The transition across r²SCAN+rVV10's least direct gap, at the zone-boundary point k = (1, 0, −0.5), is allowed: its Kane energy 2|p|²/m is 1.06 eV, as a mean over polarisations.", "Some polarisation reaches 1 per μm at 3.90 eV, and at 4.02 eV all of them do, a spread of 0.13 eV. The first polarisation lies at 43° from c and the last along b, 90° apart.", "Up to 11 eV, the mean ε₂, smoothed by 0.1 eV, has peaks of 1.9 at 4.7 eV, 3.4 at 5.7 eV and 3.5 at 8.4 eV."]}, "run_times": {"this_property": ["HSE06 single point with band energies (12 atoms, 15 k-points, bands at 7 k-points): 20 s on 16 vCPUs (Intel Xeon).", "r²SCAN+rVV10 single point with independent-particle optics (12 atoms, 60 k-points, 116 bands, k·p interpolation between the k-points): 73 s on 4 vCPUs (Intel Xeon).", "r²SCAN+rVV10 single point with independent-particle optics (12 atoms, 60 k-points, 1 k-point for the optics, 28 empty bands): 43 s on 4 vCPUs (Intel Xeon).", "Together these used 13 vCPU-minutes."]}}